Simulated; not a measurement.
{"formula": "OsF6", "space_group": "Pnma", "property": "magnetic ordering temperature, exchange couplings and magnons", "method": {"name": "r²SCAN+rVV10 fit to collinear orders' energies, with a classical Monte Carlo", "program": "The DFT code and UppASD 6.0.2", "known_error": "On insulators in our tests, it came within a quarter of the measured ordering temperature for 8 of 17, and was mostly too high."}, "notes": ["These values belong to the calculated collinear order, which may well not be the real one, and another order would have others.", "The couplings are from the energies of collinear orders, with the relaxed crystal held. 21 runs were made, in cells of up to 56 atoms. The k-meshes have 24 to 54 points. The order's distortion, which is averaged out of the structure, is left out of these runs too. It lowers the calculated order, so the model can understate that order's stability and its ordering temperature.", "The model leaves out anisotropy, which can hold a collinear order against a small gain.", "The Curie–Weiss temperature is much rougher than an ordering temperature, and can have the wrong sign where couplings compete.", "A coupling's neighbours are the number of such pairs that an atom of its first site has, on average.", "With the same couplings, quantum spins S would have mean-field and Curie–Weiss temperatures (S + 1)/S times as large as these classical ones.", "The values leave out spin–orbit coupling.", "The remaining notes are on the crystal's structure and ground state.", "Without a U, the gap in r²SCAN+rVV10 of a compound with moments on an open d shell can be several times too narrow.", "The magnetic orders were compared without spin–orbit coupling, which is strong on Os, and can change which is lowest.", "r²SCAN+rVV10 can choose the wrong magnetic order, or give one to a crystal that really has none."], "caution": "Some of these results are doubtful; see the notes after them.", "structure": {"cell": {"a": 9.132, "b": 8.38, "c": 4.82}, "sites": [["Os", "4c", 0.1275, 0.25, 0.0869], ["F", "4c", 0.0079, 0.25, 0.7777], ["F", "4c", 0.247, 0.25, 0.3967], ["F", "8d", 0.0117, 0.0947, 0.242], ["F", "8d", 0.2437, 0.0948, 0.9334]], "relaxed_in": "r²SCAN+rVV10", "starting_structure": "a measured one from the Crystallography Open Database"}, "values": {"neel_temperature_K": null, "mean_field_temperature_K": null, "curie_weiss_temperature_K": 35, "model_keeps_the_order": false, "magnon_bandwidth_meV": null, "mean_spins_with_what_they_induce_μB": {"Os": 2.0}, "chief_couplings": [{"pair": "Os–Os", "distance_Å": 4.82, "neighbours": 2, "spins": "parallel", "J_meV": 1.78}, {"pair": "Os–Os", "distance_Å": 4.82, "neighbours": 2, "spins": "parallel", "J_meV": -0.15}, {"pair": "Os–Os", "distance_Å": 4.87, "neighbours": 2, "spins": "half opposed", "J_meV": 1.24}, {"pair": "Os–Os", "distance_Å": 5.33, "neighbours": 4, "spins": "half opposed", "J_meV": 0.27}, {"pair": "Os–Os", "distance_Å": 5.6, "neighbours": 2, "spins": "parallel", "J_meV": 0.56}, {"pair": "Os–Os", "distance_Å": 6.23, "neighbours": 2, "spins": "half opposed", "J_meV": 0.17}, {"pair": "Os–Os", "distance_Å": 8.03, "neighbours": 2, "spins": "half opposed", "J_meV": 0.11}, {"pair": "Os–Os", "distance_Å": 8.42, "neighbours": 4, "spins": "half opposed", "J_meV": 0.13}]}, "measured": ["Measured on OsF6 (Im-3m): Curie-Weiss temperature -66 K (magnetic susceptibility)."], "ground_state": {"method": "r²SCAN+rVV10", "program": "dft", "energy_above_hull_meV_per_atom": 0, "magnetic_order": "antiferromagnetic"}, "notes_on_the_results": {"notes": ["They are fitted to E = −Σ J e·e over pairs of unit vectors, so a positive J favours parallel spins. There are 11 couplings, out to 9.1 Å, which take in those of longer bonds. Of the couplings, 3 are too small to tell from none, and taken as none. The fit has no separate term for 3 bonds within that reach, the shortest at 7.41 Å, so their couplings are either missing or taken in by others. The fit misses the energies by 0.16 meV per spin, where those energies span 7.9 meV per spin. With only 7 of the couplings it misses by 0.27, so the others may be standing in for something else, and the results are rough. One of the orders lies 2.3 meV per spin below the calculated order.", "All of one atom's couplings add up to: Os +4.38 meV. In such a sum each counts as positive where it favours this order. In the model, parallel spins lie 2.3 meV per spin below this order, with the structure held.", "Cooled in UppASD, the model ends in another collinear order, 2.3 meV per spin below this order. That gain is 51.4% of the cooled state's energy. In that state the Os–Os pairs at 4.87 Å that are opposed in this order have a mean cosine of +1.00, and the Os–Os pairs at 5.33 Å that are opposed in this order have a mean cosine of +1.00.", "In a classical Monte Carlo (UppASD) the cooled state orders at 26 K, against 35 K in mean field. Since that state isn't the collinear order that was calculated, neither of its temperatures is given as a value.", "The remaining notes are on the crystal's structure and ground state.", "Its volume ends 7% smaller than in the measured structure from which it began. The calculation leaves out thermal and zero-point expansion.", "In its magnetic order, a distortion shifts atoms by up to 0.03 Å, which is averaged out in the structure that is given.", "The ground state's band edges weren't searched for again with spin–orbit coupling, so its gap with that may be too wide."]}, "run_times": {"this_property": ["r²SCAN+rVV10 single point, 21 runs (spin-polarised): from 13 s (28 atoms, 54 k-points) to 78 s (56 atoms, 36 k-points) on 16 vCPUs, summing to 14 min.", "UppASD, classical Heisenberg Monte Carlo temperature scan with the model's ground state (8 spins and 80 couplings per cell, supercells of some thousands of spins): 33 s on 16 vCPUs (AMD EPYC).", "Together these used 4.0 vCPU-hours."]}}